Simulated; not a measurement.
{"formula": "Tb2OsB6", "space_group": "Pbam", "property": "electric field gradients and quadrupole couplings", "method": {"name": "r²SCAN", "program": "our DFT code", "known_error": "These runs use's own PAW data, which differ from the ground state's."}, "notes": ["The gradients are for atoms at rest. Vzz is the tensor's principal value of largest size. A coupling is the size of eQVzz/h, for the isotope's tabulated quadrupole moment Q (Stone, IAEA, INDC(NDS)-0833, 2021). A site's number counts its element's sites in the structure's order.", "Spin–orbit coupling is left out, which can move the gradients at and beside Os. In our tests it moved some heavy elements' by next to nothing, and Bi's in Bi₂Se₃ by over half.", "We haven't compared a gradient at Os with measurement, so the known error doesn't cover it.", "In our tests on five metals of lanthanides with 4f in the core, each relaxed in both codes, our DFT code's and VASP's gradients at atoms other than the lanthanide and Pt differed by up to a quarter, and small ones and their asymmetries by more.", "Any hyperfine field from the 4f moments of Tb is left out.", "The remaining notes are on the crystal's structure and ground state.", "Tb is calculated as trivalent, with its 4f electrons held in the core, so their moment and levels are left out. Its PAW file is pslibrary's, regenerated with an added f projector that was set by agreement with VASP.", "The ground state's values with spin–orbit coupling are our DFT code's without it, plus the changes that VASP finds in r²SCAN, since our DFT code can't add it with our PAW files that hold 4f electrons in the core."], "caution": "Some of these results are doubtful; see the notes after them.", "structure": {"cell": {"a": 9.18, "b": 11.543, "c": 3.67}, "sites": [["Tb", "4g", 0.0558, 0.1264, 0], ["Tb", "4g", 0.1772, 0.4136, 0], ["Os", "4g", 0.1375, 0.6783, 0], ["B", "4h", 0.0155, 0.2869, 0.5], ["B", "4h", 0.0538, 0.5676, 0.5], ["B", "4h", 0.1129, 0.9686, 0.5], ["B", "4h", 0.1326, 0.8137, 0.5], ["B", "4h", 0.21, 0.2324, 0.5], ["B", "4h", 0.2466, 0.58, 0.5]], "relaxed_in": "r²SCAN", "starting_structure": "a calculated one from the Materials Project"}, "values": {"sites": {"Tb1": {"Vzz_1e21_V_per_m2": null}, "Tb2": {"Vzz_1e21_V_per_m2": null}, "Os": {"Vzz_1e21_V_per_m2": -5.53, "asymmetry": 0.98, "isotope": "189Os", "quadrupole_coupling_size_MHz": 115, "highest_NQR_line_MHz": 66.1}, "B1": {"Vzz_1e21_V_per_m2": 0.45, "asymmetry": 0.34, "isotope": "11B", "quadrupole_coupling_size_MHz": 0.444, "highest_NQR_line_MHz": 0.226}, "B2": {"Vzz_1e21_V_per_m2": 0.73, "asymmetry": 0.47, "isotope": "11B", "quadrupole_coupling_size_MHz": 0.714, "highest_NQR_line_MHz": 0.37}, "B3": {"Vzz_1e21_V_per_m2": 1.01, "asymmetry": 0.02, "isotope": "11B", "quadrupole_coupling_size_MHz": 0.987, "highest_NQR_line_MHz": 0.493}, "B4": {"Vzz_1e21_V_per_m2": 1.04, "asymmetry": 0.46, "isotope": "11B", "quadrupole_coupling_size_MHz": 1.02, "highest_NQR_line_MHz": 0.527}, "B5": {"Vzz_1e21_V_per_m2": 0.75, "asymmetry": 0.91, "isotope": "11B", "quadrupole_coupling_size_MHz": 0.737, "highest_NQR_line_MHz": 0.416}, "B6": {"Vzz_1e21_V_per_m2": 0.7, "asymmetry": 0.26, "isotope": "11B", "quadrupole_coupling_size_MHz": 0.691, "highest_NQR_line_MHz": 0.349}}}, "ground_state": {"method": "r²SCAN", "program": "our DFT code", "energy_above_hull_meV_per_atom": 0, "magnetic_order_without_4f_moments": "none"}, "notes_on_the_results": {"notes": ["In 10²¹ V/m², Vzz comes out as −4.69 (asymmetry 0.18) at Tb1 and −6.99 (asymmetry 0.31) at Tb2. That isn't given as a value, since the 4f electrons are frozen as a round shell, which leaves out their own gradient.", "By Löwdin's projections in our DFT code, Os's d orbitals hold 6.74 electrons, and dxy + dx²−y² − (dxz + dyz)/2 − dz² is −0.15, with z along the axis of Vzz. These counts move charge from anions to cations, so they compare only between sites with like neighbours, and to about 0.03 electron. A positive imbalance makes Vzz more positive, but uneven p orbitals, which aren't counted, often outweigh it.", "At B1, B2, B3, B4, B5 and B6, a coarser mesh of k-points may change the gradient by up to a quarter, or by 0.04 × 10²¹ V/m² where it is small.", "Where the asymmetry is near 1, Vzz's sign and axis say little."]}, "run_times": {"this_property": ["Our DFT code, r²SCAN single point with electric field gradients (36 atoms, 240 k-points): 1.8 min on 4 vCPUs (Intel Xeon).", "Our DFT code, r²SCAN single point with electric field gradients on a coarser k-mesh as a check (36 atoms, 144 k-points): 66 s on 4 vCPUs (Intel Xeon).", "Our DFT code, r²SCAN single point (36 atoms, 240 k-points): 24 s on 16 vCPUs (AMD EPYC).", "Together these used 18 vCPU-minutes."]}}